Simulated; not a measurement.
{"formula": "CeRhAl4Si2", "space_group": "P4/mmm", "property": "phonon-limited electrical resistivity", "method": {"name": "An attempt at harmonic phonons and their coupling to each spin's electrons by linear response in PBEsol, without spin–orbit coupling, and then at the Boltzmann equation with the spins held as they came out, whose result our own script scales to the converged plasma energies", "program": "dft"}, "notes": ["Magnons and disorder of the spins are left out. They add to the resistivity and mix the two spins' currents, the more so the nearer the ordering temperature is, which isn't calculated here. PBEsol treats the f electrons of Ce as ordinary band electrons, which is wrong where they are nearly localised. Spin–orbit coupling, which mixes the spins, is left out too, and may matter with Ce.", "These numbers are for spins that are held in order, which can itself make directions differ. If the real crystal orders only below 300 K, or not at all, then at 300 K its current isn't polarised, and any disordered moments may scatter more than the phonons do.", "It's in PBEsol since we don't run r²SCAN's linear response on magnets.", "The remaining notes are on the crystal's structure and ground state.", "r²SCAN leaves the 4f electron of trivalent Ce at the Fermi level, which can make an insulator a metal. A partly filled 4f shell has several states in r²SCAN, and a calculation can end in one that is up to 0.1 eV per atom above the lowest.", "r²SCAN can give a metal moments that are too large, or that the real one lacks, and can choose the wrong order."], "caution": "Some of these results are doubtful; see the notes after them.", "structure": {"cell": {"a": 4.223, "c": 7.99}, "sites": [["Ce", "1a", 0, 0, 0], ["Rh", "1b", 0, 0, 0.5], ["Al", "4i", 0, 0.5, 0.332], ["Si", "2h", 0.5, 0.5, 0.1431]], "relaxed_in": "r²SCAN", "starting_structure": "a calculated one from the Materials Project"}, "values": {"resistivity_300K_microohm_cm": null}, "measured": ["The measured Néel temperature of its Ce atoms is 12.6 K, by heat capacity, on a single crystal (Maurya et al., arXiv:1501.00250, 2015)."], "ground_state": {"method": "r²SCAN", "program": "dft", "energy_above_hull_meV_per_atom": 0, "magnetic_order": "antiferromagnetic", "kind_of_order_is_decided_in_this_method": false}, "notes_on_the_results": {"notes": ["No value is given. PBEsol loses or turns 79% of its moments, so the response would be of another state than the ground state's. Either state may be the real one.", "Its moments change by 187% with the smearing and k-points of the linear response, so they are too fragile for it. The run's numbers follow all the same. They may be far off.", "The DFT code relaxed the crystal again in PBEsol, starting from the ground state's magnetic order, where its volume is 2.4% smaller. The moments within its atoms' spheres are 79% below the ground state's. Linear response gave its harmonic phonons and their coupling to each spin's electrons, on a mesh that stands for a supercell 12 Å wide.", "With the spins held as they came out, the Boltzmann equation gives a perfect crystal 36.1 μΩ cm from phonons at 300 K, as the inverse of its mean conductivity. It is 29.0 along a, 31.0 along b and 60.9 along c. The mean free path, weighted by the current, is 7.47 nm.", "Carriers, in PBEsol: those of each spin have a plasma energy of 1.80 eV and 0.38 states per eV per atom, with λ = 0.22 and λ_tr = 0.25. λ_tr counts each collision by how much it turns the current.", "The two spins conduct alike along every direction, so the current isn't polarised.", "By Drude's formula, the resistivity is scaled from the plasma energies on the Fermi surface's mesh to the converged ones. On half as many points along each axis of that mesh, it differs by up to 7%. For any spin that carries much of the current, the full mesh's density of states is within 3% of the converged one. The phonons' own mesh wasn't refined. At q = (0, 0, 0.5), q = (0, 0.25, 0), q = (0, 0.25, 0.5), q = (0.5, 0, 0.5), q = (0.5, 0.25, 0) and q = (0.5, 0.25, 0.5) in the reciprocal axes of the cell that is given, where a distortion would double the magnetic cell, the phonons are merely interpolated, so an instability there could be missed.", "The remaining notes are on the crystal's structure and ground state.", "The magnetic order is undecided, since the lowest states are too close to rank with confidence.", "In its magnetic order, a distortion strains the crystal by up to 0.5%, which is averaged out in the structure that is given."], "on_the_method": {"known_error": "It leaves out magnons and disorder of the spins, and in our tests it gave 0.24 to 0.79 times the measured resistivities of seven magnets that are ordered at 300 K, and Fe's current a polarisation of 21%, against 77% measured in a film (arXiv:2412.20531), but no crystal in those tests has f electrons among its bands. Those runs had passed the checks that this one failed."}}, "run_times": {"this_property": ["PBEsol single point (16 atoms, 32 k-points, spin-polarised): 22 s on 4 vCPUs (Intel Xeon).", "PBEsol single point (16 atoms, 350 k-points, spin-polarised): 10 s on 16 vCPUs (AMD EPYC).", "PBEsol relaxation (16 atoms, 160 k-points, spin-polarised, 6 steps): 14 s on 16 vCPUs (AMD EPYC).", "PBEsol DFPT electron–phonon coupling with its ground state and Boltzmann resistivity (16 atoms, 108 k-points, 4-point q-mesh, 2,048-point fine k- and q-mesh, spin-polarised): 34 min on 60 vCPUs (Intel Xeon).", "Together these used 34 vCPU-hours."]}}